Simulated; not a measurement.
{"formula": "In2O(AsO4)", "space_group": "P-1", "property": "Seebeck coefficient against doping and temperature", "of": {"carriers": "electrons"}, "method": {"name": "Boltzmann equation at a constant relaxation time, on r²SCAN's bands with spin–orbit coupling", "program": "The DFT code and BoltzTraP2 26.3.1", "known_error": "In our only tests with gaps over 1 eV in r²SCAN, on three oxides and TiCoSb, whose gaps reach 2.2 eV, it fell short of all 14 measured coefficients, typically by a third."}, "notes": ["BoltzTraP2 interpolated the bands from 540 k-points that symmetry leaves distinct, and misses further points near the edges by about 1 meV.", "Each mass is that of one parabolic band with as many electrons and the same conductivity or Seebeck coefficient.", "The values without an axis are for grains of all orientations side by side. In so low a symmetry the axes are the conductivity's principal ones, which are found anew at each doping and temperature.", "While one sign of carrier conducts, the coefficient depends on how the relaxation time changes with energy, and not on its length. The second set of values has scattering in proportion to the density of states, which in doped crystals missed measurements by more, nearly always falling short, and sometimes had the wrong sign.", "The highest power factor is sought among the dopings of 10¹⁷ to 10²¹ per cm³ that give the coefficient the carriers' own sign, and leave the Fermi level within 0.5 eV of the gap.", "Doping only moves the Fermi level in the static crystal's bands, which is crude at 10²¹ per cm³. Phonon drag and polarons are left out, and whether the crystal can be so doped or so heated isn't calculated.", "The remaining notes are on the crystal's structure and ground state.", "The gap of an oxide of Zn, Cd, In or tetravalent Sn in r²SCAN is often half the real one."], "structure": {"cell": {"a": 5.326, "b": 6.494, "c": 6.962, "alpha": 107.34, "beta": 109.08, "gamma": 95.24}, "sites": [["In", "2i", 0.0642, 0.2852, 0.0115], ["In", "2i", 0.3373, 0.8735, 0.7398], ["As", "2i", 0.3359, 0.3201, 0.6011], ["O", "2i", 0.0846, 0.3081, 0.3714], ["O", "2i", 0.1981, 0.1679, 0.7168], ["O", "2i", 0.2557, 0.9842, 0.038], ["O", "2i", 0.3954, 0.7726, 0.4395], ["O", "2i", 0.4597, 0.5787, 0.7874]], "relaxed_in": "r²SCAN", "starting_structure": "a guess, made by putting other elements into another crystal's structure, and relaxing or resizing it with learned potentials"}, "values": {"net_doping_per_cm3": [1e+18, 1e+19, 1e+20, 1e+21], "seebeck_coefficient_microvolt_per_K": {"300 K": [-491, -296, -119, -27], "600 K": [-577, -379, -190, -52], "900 K": [-627, -429, -235, -75]}, "seebeck_coefficient_with_scattering_by_density_of_states_microvolt_per_K": {"300 K": [-446, -253, -88, -12], "600 K": [-532, -335, -149, -26], "900 K": [-580, -383, -191, -42]}, "seebeck_coefficient_by_axis_microvolt_per_K": {"best conducting": {"300 K": [-491, -295, -118, -26], "600 K": [-576, -378, -188, -51], "900 K": [-624, -426, -233, -73]}, "second": {"300 K": [-489, -293, -116, -24], "600 K": [-573, -375, -186, -47], "900 K": [-621, -423, -230, -68]}, "third": {"300 K": [-518, -322, -143, -41], "600 K": [-616, -419, -228, -76], "900 K": [-673, -475, -280, -106]}}, "conductivity_over_relaxation_time_1e18_per_ohm_m_s": {"300 K": [0.045, 0.45, 4.3, 34], "600 K": [0.042, 0.42, 4.1, 33], "900 K": [0.04, 0.4, 3.9, 32]}, "conductivity_over_relaxation_time_by_axis_1e18_per_ohm_m_s": {"best conducting": {"300 K": [0.08, 0.8, 7.7, 58], "600 K": [0.075, 0.75, 7.3, 57], "900 K": [0.07, 0.7, 6.8, 55]}, "second": {"300 K": [0.048, 0.48, 4.5, 32], "600 K": [0.044, 0.44, 4.2, 31], "900 K": [0.041, 0.4, 3.9, 30]}, "third": {"300 K": [0.0059, 0.06, 0.69, 11], "600 K": [0.0073, 0.074, 0.79, 11], "900 K": [0.0084, 0.084, 0.88, 11]}}, "fermi_level_above_the_conduction_band_bottom_eV": {"300 K": [-0.08, -0.02, 0.07, 0.34], "600 K": [-0.22, -0.1, 0.04, 0.33], "900 K": [-0.38, -0.2, 0.0, 0.32]}, "conductivity_mass_in_electron_masses": {"300 K": [0.63, 0.63, 0.65, 0.83], "600 K": [0.67, 0.67, 0.69, 0.85], "900 K": [0.71, 0.71, 0.73, 0.89]}, "seebeck_mass_in_electron_masses": {"300 K": [0.98, 0.98, 0.96, 0.89], "600 K": [0.95, 0.95, 0.95, 0.89], "900 K": [0.94, 0.94, 0.93, 0.87]}, "highest_power_factor_over_relaxation_time_1e10_W_per_m_K2_s": {"300 K": 6.2, "600 K": 16, "900 K": 25}, "doping_at_that_power_factor_per_cm3": {"300 K": 7e+19, "600 K": 2e+20, "900 K": 3e+20}, "seebeck_coefficient_at_that_power_factor_microvolt_per_K": {"300 K": -142, "600 K": -147, "900 K": -156}, "gap_of_these_bands_eV": 2.29}, "ground_state": {"method": "r²SCAN", "program": "dft", "energy_above_hull_meV_per_atom": 62, "magnetic_order": "none"}, "notes_on_the_results": {"notes": ["The bands have a gap of 2.29 eV, against a gap of 2.28 eV without spin–orbit coupling.", "Within 0.3 eV of their bottom, the conduction bands have minima at the zone-boundary point k = (0, 0.5, 0) (one valley). Here k is in the reciprocal axes of the conventional cell. Valleys with a barrier of under 15 meV between them count as one."]}, "run_times": {"this_property": ["r²SCAN+SOC single point with band energies, 4 runs (16 atoms, 48 k-points): from 42 s (bands at 157 k-points) to 87 s (bands at 156 k-points) on 16 vCPUs (Intel Xeon), summing to 4.1 min.", "BoltzTraP2, band interpolation and Boltzmann transport (16 atoms, 4 bands, 540 irreducible k-points): 6 s on 4 vCPUs (Intel Xeon).", "BoltzTraP2, band interpolation and search for valleys (16 atoms, 4 bands, 540 irreducible k-points): 5 s on 4 vCPUs (Intel Xeon).", "Together these used 67 vCPU-minutes."]}}